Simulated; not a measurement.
{"series": "AlCl3F* → AlCl3* + F*, on the clean faces of conductors", "what_changes": "the face", "about": "These values are gathered from the members' own records, and the series may have further members that aren't given here. A pair of members is compared in the methods that have both. The methods disagree on it if two put it in opposite orders, each by more than any stated margin, and it's otherwise too close to tell if one is within that margin. Signs are counted likewise. A percentage is null where the mean size is within the margin. Agreement between methods doesn't show that they're right.", "quantities": [{"quantity": "the reaction's energy, in eV", "methods_and_checks": ["Plane-wave PAW DFT. rev-vdW-DF2 made the structures and vibrations, from starts that learned potentials proposed, and r²SCAN+rVV10, optB88-vdW and RPBE are single points on those structures. optB88-vdW is close kin to rev-vdW-DF2, so their agreement shows little, and RPBE has no dispersion, so it binds large fragments too weakly. A star marks what is adsorbed. Each fragment is alone in its cell on a clean face, where a film that grows is crowded and rough. Energies are electronic, with no zero-point energy unless they say so. Against 9 binding energies of H, O and small molecules on Ru, Rh and Ir, derived from measurements, the mean absolute error was 0.33 eV (29% of the mean size) in rev-vdW-DF2, 0.49 (43%) in r²SCAN+rVV10, 0.33 (29%) in optB88-vdW and 0.29 (25%) in RPBE. In rev-vdW-DF2, all of them were too strong. RPBE's error is mostly that of NH₃ and two alkanes, which it binds too weakly or not at all. In rev-vdW-DF2, 7 differences between them of over 0.2 eV (0.61 on average) were 25% off, and 100% had the right sign. So rev-vdW-DF2 missed our pass mark (0.2 eV and 25%, with differences under 50% off and 85% right in sign). Trends between faces are barely tested. No measured case had a halogen, a precursor or a large ligand, or was on Mo or a compound. In all 26 whole reactions that were checked against tabulated enthalpies (of metal halides, carbonyls and RuO₄), all four methods put the way from the gaseous precursor to the film too far uphill, by a mean 1.6 to 1.9 eV a molecule (47% to 57% of the mean size). Their spread doesn't show this error, and how it's shared among the steps is unknown."], "members": [{"member": "Al₃Ta(110)", "rev-vdW-DF2": 0.15, "r²SCAN+rVV10": 0.19, "optB88-vdW": 0.14, "RPBE": 0.01}, {"member": "Al₃Ti(110)", "rev-vdW-DF2": -0.02, "r²SCAN+rVV10": 0.0, "optB88-vdW": -0.03, "RPBE": -0.15}, {"member": "D0₂₃-ZrAl₃(110)", "rev-vdW-DF2": -0.18, "r²SCAN+rVV10": -0.17, "optB88-vdW": -0.17, "RPBE": -0.3}, {"member": "IrAl(110)", "rev-vdW-DF2": 0.3, "r²SCAN+rVV10": 0.51, "optB88-vdW": 0.28, "RPBE": 0.2}, {"member": "RhAl(110)", "rev-vdW-DF2": 0.49, "r²SCAN+rVV10": 0.63, "optB88-vdW": 0.51, "RPBE": 0.42}, {"member": "RuAl(100)", "rev-vdW-DF2": 0.38, "r²SCAN+rVV10": 0.53, "optB88-vdW": 0.34, "RPBE": 0.16}, {"member": "RuAl(110)", "rev-vdW-DF2": 0.25, "r²SCAN+rVV10": 0.25, "optB88-vdW": 0.32, "RPBE": 0.41}, {"member": "γ-TiAl(110)", "rev-vdW-DF2": 0.04, "r²SCAN+rVV10": 0.11, "optB88-vdW": 0.04, "RPBE": -0.02}], "agreement": {"margin": 0.05, "all methods but RPBE": {"on_each_member's_sign": {"agree": 6, "disagree": 0, "too_close_to_tell": 2}, "on_each_pair's_order": {"agree": 25, "disagree": 0, "too_close_to_tell": 3}}, "all methods": {"on_each_member's_sign": {"agree": 5, "disagree": 0, "too_close_to_tell": 3}, "on_each_pair's_order": {"agree": 23, "disagree": 2, "too_close_to_tell": 3}}, "r²SCAN+rVV10 against rev-vdW-DF2": {"on_each_member's_sign": {"agree": 6, "disagree": 0, "too_close_to_tell": 2}, "on_each_pair's_order": {"agree": 26, "disagree": 0, "too_close_to_tell": 2}, "mean_difference": 0.08, "mean_absolute_difference_as_percent_of_the_mean_size": 35.4, "mean_absolute_difference_in_changes_between_members_as_percent_of_their_mean_size": 33.8}, "optB88-vdW against rev-vdW-DF2": {"on_each_member's_sign": {"agree": 6, "disagree": 0, "too_close_to_tell": 2}, "on_each_pair's_order": {"agree": 26, "disagree": 0, "too_close_to_tell": 2}, "mean_difference": 0.0025, "mean_absolute_difference_as_percent_of_the_mean_size": 9.9, "mean_absolute_difference_in_changes_between_members_as_percent_of_their_mean_size": 13.7}, "RPBE against rev-vdW-DF2": {"on_each_member's_sign": {"agree": 5, "disagree": 0, "too_close_to_tell": 3}, "on_each_pair's_order": {"agree": 23, "disagree": 1, "too_close_to_tell": 4}, "mean_difference": -0.085, "mean_absolute_difference_as_percent_of_the_mean_size": 55.2, "mean_absolute_difference_in_changes_between_members_as_percent_of_their_mean_size": 43.1}}}, {"quantity": "the barrier, as the rise from the reactants to the highest of them, the top and the products, in eV", "methods_and_checks": ["Plane-wave PAW DFT. rev-vdW-DF2 made the structures and vibrations, from starts that learned potentials proposed, and r²SCAN+rVV10, optB88-vdW and RPBE are single points on those structures. optB88-vdW is close kin to rev-vdW-DF2, so their agreement shows little, and RPBE has no dispersion, so it binds large fragments too weakly. A star marks what is adsorbed. Each fragment is alone in its cell on a clean face, where a film that grows is crowded and rough. Energies are electronic, with no zero-point energy unless they say so. Against 15 barriers of small molecules on Ru, Rh, Ir and NiAl, derived from measurements (three are those of functionals that match molecular beams, one of them RPBE), the mean absolute error was 0.41 eV (46% of the mean size) in rev-vdW-DF2, 0.50 (55%) in r²SCAN+rVV10, 0.35 (39%) in optB88-vdW and 0.16 (18%) in RPBE. On average rev-vdW-DF2 put the 7 from the gas 0.56 eV (77%) too low, the 5 splittings on the surface 0.29 eV (31%) too low and the 3 recombinations 0.28 eV (22%) too high. In rev-vdW-DF2, 29 differences between them of over 0.2 eV (0.87 on average) were 58% off, and 86% had the right sign. So rev-vdW-DF2 missed our pass mark (0.2 eV and 25%, with differences under 50% off and 85% right in sign). RPBE met it. Trends between faces are barely tested. No measured case had a halogen, a precursor or a large ligand, or was on Mo or a silicide. In all 26 whole reactions that were checked against tabulated enthalpies (of metal halides, carbonyls and RuO₄), all four methods put the way from the gaseous precursor to the film too far uphill, by a mean 1.6 to 1.9 eV a molecule (47% to 57% of the mean size). Their spread doesn't show this error, and how it's shared among the steps is unknown."], "members": [{"member": "Al₃Ta(110)", "rev-vdW-DF2": 0.34, "r²SCAN+rVV10": 0.4, "optB88-vdW": 0.34, "RPBE": 0.26}, {"member": "Al₃Ti(110)", "rev-vdW-DF2": 0.25, "r²SCAN+rVV10": 0.31, "optB88-vdW": 0.26, "RPBE": 0.17}, {"member": "D0₂₃-ZrAl₃(110)", "rev-vdW-DF2": 0.15, "r²SCAN+rVV10": 0.2, "optB88-vdW": 0.15, "RPBE": 0.09}, {"member": "IrAl(110)", "note": "On the lowest proposed path DFT couldn't converge this step's saddle, so the barrier is only an estimate, which may be too high or too low. ", "r²SCAN+rVV10": 0.98, "optB88-vdW": 1.01, "RPBE": 1.14}, {"member": "RhAl(110)", "note": "On the lowest proposed path DFT couldn't converge this step's saddle, so the barrier is only an estimate, which may be too high or too low.", "rev-vdW-DF2": 1.27, "r²SCAN+rVV10": 1.27, "optB88-vdW": 1.36, "RPBE": 1.38}, {"member": "RuAl(100)", "rev-vdW-DF2": 0.67, "r²SCAN+rVV10": 0.82, "optB88-vdW": 0.65, "RPBE": 0.56}, {"member": "RuAl(110)", "rev-vdW-DF2": 0.75, "r²SCAN+rVV10": 0.8, "optB88-vdW": 0.8, "RPBE": 0.88}, {"member": "γ-TiAl(110)", "rev-vdW-DF2": 0.3, "r²SCAN+rVV10": 0.39, "optB88-vdW": 0.3, "RPBE": 0.23}]}]}